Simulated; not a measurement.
{"formula": "PaHI2", "space_group": "R3m", "property": "band gap", "method": {"name": "HSE06, without phonons or spin–orbit coupling", "program": "dft", "known_error": "We have no test on such magnets, and in our tests on four magnetic dioxides of actinides HSE06 missed the measured gap by 0.3 eV on average."}, "notes": ["HSE06 with spin–orbit coupling isn't set up here for magnets.", "Spin–orbit coupling, which is left out, splits a partly filled f shell, and may change this gap markedly.", "The remaining notes are on the crystal's structure and ground state.", "Few compounds of Pa have been made, so a missing competing phase is likelier than usual.", "A partly filled 5f shell has several states in r²SCAN, and a calculation can end in one that is up to 0.1 eV per atom above the lowest, with another gap and another ranking of the magnetic orders. In our tests, r²SCAN's volumes for metals with moments on uranium, plutonium or americium ran from 6% too small to 15% too large.", "The ground state's moments on protactinium are the spins alone, without the orbital moments that spin–orbit coupling brings. The real moments on protactinium, and their order, may be quite different, and in many such metals they vanish.", "DFT can miss strong correlation in the 5f bands of protactinium, so the real states at the Fermi level may be quite different.", "Without a U, r²SCAN+rVV10 can turn an insulating oxide or halide with moments into a metal.", "r²SCAN+rVV10 can give a metal moments that are too large, or that the real one lacks, and can choose the wrong order."], "caution": "Some of these results are doubtful; see the notes after them.", "structure": {"cell": {"a": 3.985, "c": 23.848}, "sites": [["Pa", "3a", 0, 0, 0], ["H", "3a", 0, 0, 0.3333], ["I", "3a", 0, 0, 0.5729], ["I", "3a", 0, 0, 0.7604]], "relaxed_in": "r²SCAN+rVV10", "starting_structure": "a calculated one from the Alexandria database"}, "values": {"band_gap_eV": 0.35, "gap_type": "direct", "valence_top_at": "Γ", "conduction_bottom_at": "Γ", "least_direct_gap_eV": 0.35, "band_gap_with_spin_orbit_eV": null}, "ground_state": {"method": "r²SCAN+rVV10", "program": "dft", "energy_above_hull_meV_per_atom": 0, "band_gap_eV": 0.0, "band_gap_with_spin_orbit_eV": 0.0, "magnetic_order": "ferromagnetic", "kind_of_order_is_decided_in_this_method": false}, "notes_on_the_results": {"notes": ["Both edges belong to the majority spin.", "HSE06's state is the lower of two that were found with the d or f orbitals filled differently, by 5 meV per atom.", "The remaining notes are on the crystal's structure and ground state.", "The magnetic order is undecided, since the lowest states are too close to rank with confidence."]}, "run_times": {"this_property": ["HSE06 single point with band energies, 3 runs (4 atoms, 196 k-points, spin-polarised): from 2.4 min (bands at 4 k-points) to 9.2 min (bands at 7 k-points) on 16 vCPUs (Intel Xeon), summing to 16 min.", "PBEsol+U single point, 2 runs (4 atoms, 32 k-points, spin-polarised): 9 to 14 s each on 4 vCPUs (Intel Xeon).", "PBEsol+U search for the lowest filling of the orbitals (4 atoms, 32 k-points, spin-polarised, light settings): 73 s on 4 vCPUs (Intel Xeon).", "Together these used 4.5 vCPU-hours."]}}